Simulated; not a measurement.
{"material": "Ti₃AlC₂ on c-BN(110)", "family": "contacts to nitride semiconductors", "design": {"semiconductor": "c-BN", "face": "(110)", "contact": "Ti3AlC2"}, "name": "Ti₃AlC₂ on c-BN(110)", "semiconductor": "c-BN", "semiconductor_face": "(110)", "contact": "Ti3AlC2", "contact_structure": "MAX phase", "contact_space_group": "P6_3/mmc", "spin": "none, so any magnetic order is left out", "terminating_element": null, "segregated_element": null, "method": "Periodic cells of alternating semiconductor and contact, each with two interfaces and its own orientation of the contact, which takes the strain. The learned potential PET-MAD chose each cell's endings and arrangement. Our DFT code then relaxed all but the semiconductor's middle in r²SCAN (PAW, 480 eV). A barrier joins r²SCAN's Fermi level to the bulk's HSE06 band edges through the electrostatic potential in that middle, with spin–orbit coupling in the valence edge. It and the interface energy are means of the cell's two interfaces. The interface energy is against the bulk semiconductor and the strained contact, whose strain energy is the learned potential's, at the chemical potentials given, which are in the middle of any range that is left free, and against the pure element for any added atoms. That with no reservoir has each cell at the potentials that favour it least, of those that the two crystals allow. A relaxation has settled once its forces are under 0.12 eV/Å and the next step promises under 0.03 eV, or once they are under 0.35 eV/Å and two steps have gained under 0.03 eV.", "check_against_measurements": {"summary": "This method failed its comparison with measurements on such contacts. Against published electron barriers of 13 contacts on GaN and AlN, it was 1.16 eV off (root mean square), though studies of n-type and p-type layers differ by more than that among themselves. Within one study, the difference between two contacts was 1.00 eV off, which is worse than the 0.42 eV of predicting none. AlGaN₂, BN, most compounds and interface energies are unchecked. That comparison came before the search was made to favour stoichiometric faces, and a rerun of most of its cases was still worse than predicting none. The calculated gaps of GaN and AlN are 3.15 and 5.61 eV, against a measured 3.43 (Liu et al., MRS Proceedings) and 6.02 (Physical Review B 82, 075208, 2010). So these values are this method's, and aren't known to be a real contact's.", "properties": {}}, "notes": ["with one cell, the barrier is that of the arrangement found, and another search could give a different one", "every interface is clean and at 0 K; the search lets the outer 3 to 4 Å of each crystal mix, which for a reactive metal can take up most or all of the contact, as that may be only 11 Å thick", "the search is short and can miss the lowest arrangement, and the barriers have no image lowering or band bending", "the k-mesh is shifted to leave out the zone's centre, so states at a band's very edge aren't sampled; a negative barrier means that the Fermi level lies in the band, and its size is rough", "VASP supplied the band edges' small steps from the k-mesh to the true extrema, and the spin–orbit shift", "in choosing the cells, any more or less N than a stoichiometric face has was priced at whichever end of the semiconductor's range of chemical potentials favours it least"], "electron_barrier_eV": 3.17, "hole_barrier_eV": 2.62, "hse06_band_gap_eV": 5.78, "interface_energy_J_per_m2": 0.99, "interface_energy_with_no_reservoir_J_per_m2": 2.87, "values_are": "means over the cells", "cells_without_a_result": 0, "barrier_standard_error_eV": 0.27, "barrier_standard_error_is": "from the 0.27 eV by which such a contact's cells usually scatter", "chemical_potentials_against_the_elements_eV": {"B": -1.32, "N": -1.32, "Ti": -0.62, "Al": -1.86, "C": -0.93}, "cells": [{"contact_face": "(0001)", "contact_strains_percent": [0.9, -3.9], "area_angstrom2": 55.4, "formula": "C42Al14B96N96Ti63", "electron_barrier_eV": 3.17, "hole_barrier_eV": 2.62, "interface_energy_J_per_m2": 0.99, "k_mesh": [6, 4, 1], "largest_force_eV_per_angstrom": 0.25, "relaxation_settled": true, "thickest_mixed_layer_angstrom": 0.0, "contact_atoms": 119, "contact_atoms_over_3.6_angstrom_from_the_semiconductors": 91, "structure_from_the_learned_potential": {"lattice_angstrom": [[-5.11, 0.0, 0.0], [-2.555, -10.84, 0.0], [0.492, -3.171, 46.591]], "species": ["Ti", "Ti", "Ti", "Ti", "Ti", "Ti", "Ti", "C", "C", "C", "C", "C", "C", "C", "Ti", "Ti", "Ti", "Ti", "Ti", "Ti", "Ti", "N", "N", "N", "B", "N", "B", "B", "B", "N", "B", "N", "B", "N", "B", "B", "N", "B", "N", "B", "N", "N", "N", "B", "B", "N", "N", "B", "N", "B", "N", "N", "B", "B", "N", "B", "B", "B", "B", "B", "N", "B", "B", "N", "N", "B", "N", "N", "N", "N", "B", "N", "B", "N", "B", "N", "B", "B", "N", "B", "N", "N", "N", "N", "N", "N", "N", "B", "B", "B", "B", "B", "B", "N", "N", "N", "N", "N", "N", "B", "B", "B", "B", "B", "B", "N", "N", "N", "N", "N", "N", "B", "B", "B", "B", "B", "B", "N", "N", "N", "N", "N", "N", "B", "B", "B", "B", "B", "B", "N", "N", "N", "N", "N", "N", "B", "B", "B", "B", "B", "B", "N", "N", "N", "N", "N", "N", "B", "B", "B", "B", "B", "B", "N", "N", "N", "N", "N", "B", "N", "B", "B", "B", "B", "B", "N", "N", "N", "N", "B", "N", "B", "N", "B", "B", "B", "B", "N", "B", "B", "B", "N", "N", "B", "B", "B", "N", "N", "N", "B", "N", "N", "B", "N", "N", "B", "N", "B", "B", "N", "B", "N", "B", "B", "B", "B", "N", "N", "B", "B", "N", "N", "N", "Ti", "Ti", "Ti", "Ti", "Ti", "Ti", "Ti", "C", "C", "C", "C", "C", "C", "C", "Ti", "Ti", "Ti", "Ti", "Ti", "Ti", "Ti", "C", "C", "C", "C", "C", "C", "C", "Ti", "Ti", "Ti", "Ti", "Ti", "Ti", "Ti", "Al", "Al", "Al", "Al", "Al", "Al", "Al", "Ti", "Ti", "Ti", "Ti", "Ti", "Ti", "Ti", "C", "C", "C", "C", "C", "C", "C", "Ti", "Ti", "Ti", "Ti", "Ti", "Ti", "Ti", "C", "C", "C", "C", "C", "C", "C", "Ti", "Ti", "Ti", "Ti", "Ti", "Ti", "Ti", "Al", "Al", "Al", "Al", "Al", "Al", "Al", "Ti", "Ti", "Ti", "Ti", "Ti", "Ti", "Ti", "C", "C", "C", "C", "C", "C", "C"], "cartesian_positions_angstrom": [[-0.894, -1.972, -13.915], [-3.436, -0.414, -13.902], [-3.45, -9.717, -13.89], [-3.442, -3.522, -13.888], [-5.993, -5.072, -13.883], [-5.985, -8.161, -13.876], [-3.45, -6.627, -13.866], [-4.292, -1.958, -12.67], [-6.825, -9.741, -12.645], [-1.711, -6.653, -12.593], [-1.727, -3.524, -12.575], [-1.716, -0.408, -12.575], [-4.31, -5.039, -12.571], [-4.291, -8.152, -12.549], [-2.568, -1.942, -11.51], [-2.555, -5.123, -11.509], [-2.544, -8.245, -11.489], [-5.101, -0.446, -11.468], [-5.13, -3.444, -11.447], [-5.131, -9.689, -11.416], [-5.132, -6.546, -11.344], [-5.116, -8.152, -9.613], [-2.561, -0.909, -9.601], [-5.106, -4.577, -9.605], [-1.246, -1.727, -9.547], [-2.56, -4.582, -9.546], [-3.817, -8.96, -9.493], [-3.86, -1.712, -9.502], [-1.28, -5.387, -9.499], [-5.114, -0.865, -9.486], [-3.827, -5.393, -9.488], [-2.556, -8.142, -9.489], [-6.404, -8.955, -9.472], [-1.276, -2.74, -8.335], [-2.553, -3.62, -8.332], [-5.108, -10.844, -8.317], [-3.835, -2.74, -8.33], [-5.111, -3.624, -8.314], [-3.839, -9.948, -8.294], [-5.114, -7.241, -8.289], [-6.381, -9.949, -8.285], [-6.387, -6.356, -8.285], [-3.839, -6.359, -8.284], [-2.558, -7.228, -8.275], [-2.555, -10.823, -8.259], [-2.548, -0.914, -7.035], [-5.111, -4.517, -7.027], [-1.271, -1.815, -7.029], [-5.106, -8.133, -7.016], [-3.824, -1.815, -7.023], [-2.548, -4.517, -7.029], [-5.104, -0.914, -7.002], [-3.833, -9.033, -7.002], [-1.275, -5.423, -7.004], [-2.558, -8.133, -7.002], [-3.828, -5.42, -7.005], [-6.385, -9.029, -6.998], [-5.108, -3.61, -5.741], [-5.104, -10.845, -5.744], [-2.556, -3.62, -5.744], [-1.281, -2.712, -5.753], [-2.554, -10.848, -5.732], [-5.114, -7.225, -5.733], [-6.384, -9.945, -5.743], [-3.83, -9.939, -5.74], [-2.552, -7.233, -5.731], [-3.831, -2.706, -5.745], [-3.832, -6.326, -5.737], [-6.391, -6.319, -5.732], [-2.557, -4.52, -4.467], [-1.278, -1.811, -4.466], [-2.556, -0.911, -4.476], [-6.385, -9.042, -4.463], [-5.109, -4.52, -4.471], [-3.834, -9.039, -4.459], [-5.11, -0.912, -4.465], [-1.278, -5.415, -4.457], [-3.832, -5.42, -4.461], [-5.111, -8.14, -4.467], [-3.832, -1.808, -4.458], [-2.555, -8.142, -4.464], [-1.278, -2.71, -3.194], [-3.832, -9.936, -3.194], [-3.832, -2.71, -3.194], [-6.387, -9.936, -3.194], [-6.387, -6.323, -3.194], [-3.832, -6.323, -3.194], [0.0, 0.0, -3.194], [-2.555, -7.227, -3.194], [-2.555, 0.0, -3.194], [-5.11, -7.227, -3.194], [-5.11, -3.613, -3.194], [-2.555, -3.613, -3.194], [-5.11, -0.903, -1.916], [-2.555, -8.13, -1.916], [-2.555, -0.903, -1.916], [-5.11, -8.13, -1.916], [-5.11, -4.517, -1.916], [-2.555, -4.517, -1.916], [-6.387, -9.033, -1.916], [-1.278, -5.42, -1.916], [-3.832, -9.033, -1.916], [-3.832, -5.42, -1.916], [-3.832, -1.807, -1.916], [-1.278, -1.807, -1.916], [-6.387, -9.936, -0.639], [-6.387, -6.323, -0.639], [-3.832, -9.936, -0.639], [-3.832, -6.323, -0.639], [-3.832, -2.71, -0.639], [-1.278, -2.71, -0.639], [-5.11, -7.227, -0.639], [-5.11, -3.613, -0.639], [-2.555, -7.227, -0.639], [-2.555, -3.613, -0.639], [-2.555, 0.0, -0.639], [0.0, 0.0, -0.639], [-5.11, -8.13, 0.639], [-5.11, -4.517, 0.639], [-2.555, -8.13, 0.639], [-2.555, -4.517, 0.639], [-2.555, -0.903, 0.639], [-5.11, -0.903, 0.639], [-3.832, -5.42, 0.639], [-3.832, -1.807, 0.639], [-1.278, -5.42, 0.639], [-1.278, -1.807, 0.639], [-3.832, -9.033, 0.639], [-6.387, -9.033, 0.639], [-3.832, -6.323, 1.916], [-3.832, -2.71, 1.916], [-6.387, -6.323, 1.916], [-1.278, -2.71, 1.916], [-3.832, -9.936, 1.916], [-6.387, -9.936, 1.916], [-2.555, -3.613, 1.916], [-2.555, 0.0, 1.916], [-5.11, -3.613, 1.916], [0.0, 0.0, 1.916], [-2.555, -7.227, 1.916], [-5.11, -7.227, 1.916], [-2.555, -4.517, 3.194], [-2.555, -0.903, 3.194], [-5.11, -4.517, 3.194], [-5.11, -0.903, 3.194], [-2.555, -8.13, 3.194], [-5.11, -8.13, 3.194], [-1.278, -1.807, 3.194], [-3.832, -9.033, 3.194], [-3.832, -1.807, 3.194], [-6.387, -9.033, 3.194], [-1.278, -5.42, 3.194], [-3.832, -5.42, 3.194], [-6.386, -9.944, 4.465], [-3.831, -6.329, 4.472], [-3.835, -2.717, 4.468], [-6.388, -6.331, 4.468], [-3.832, -9.944, 4.471], [-2.555, -7.233, 4.465], [-1.279, -2.716, 4.474], [-5.107, -7.229, 4.458], [-2.554, -10.845, 4.463], [-5.107, -10.846, 4.464], [-5.112, -3.62, 4.468], [-2.555, -3.617, 4.464], [-2.55, -8.139, 5.739], [-5.11, -8.132, 5.732], [-2.556, -0.904, 5.747], [-5.115, -0.907, 5.742], [-3.833, -1.808, 5.739], [-2.561, -4.517, 5.748], [-6.382, -9.042, 5.733], [-5.11, -4.52, 5.75], [-1.28, -5.42, 5.74], [-3.832, -9.035, 5.741], [-3.834, -5.42, 5.74], [-1.281, -1.808, 5.746], [-6.388, -9.938, 7.004], [-5.11, -7.225, 6.994], [-2.554, -7.226, 7.0], [-2.553, -10.838, 7.005], [-3.834, -2.705, 7.016], [-6.388, -6.325, 7.012], [-5.109, -10.834, 7.008], [-5.108, -3.608, 7.012], [-2.564, -3.61, 7.02], [-3.831, -9.946, 7.022], [-3.834, -6.328, 7.018], [-1.284, -2.717, 7.03], [-6.383, -9.023, 8.268], [-2.556, -8.155, 8.278], [-5.106, -8.149, 8.275], [-3.838, -1.792, 8.282], [-5.114, -0.91, 8.299], [-5.108, -4.545, 8.301], [-3.834, -5.429, 8.293], [-2.559, -0.914, 8.301], [-1.281, -5.419, 8.304], [-3.831, -9.039, 8.294], [-2.564, -4.542, 8.316], [-1.278, -1.803, 8.322], [-6.387, -9.915, 9.482], [-5.112, -7.176, 9.472], [-2.549, -7.169, 9.474], [-5.097, -3.539, 9.486], [-7.64, -10.744, 9.487], [-3.84, -2.691, 9.512], [-6.38, -6.369, 9.514], [-5.134, -10.755, 9.519], [-2.581, -3.535, 9.532], [-1.271, -2.726, 9.581], [-3.833, -6.363, 9.612], [-3.825, -9.927, 9.613], [-3.807, -8.185, 11.341], [-3.81, -5.066, 11.398], [-3.82, -1.983, 11.441], [-1.257, -0.453, 11.449], [-6.392, -9.859, 11.479], [-6.384, -6.77, 11.49], [-1.261, -3.588, 11.495], [-4.632, -6.662, 12.548], [-4.654, -9.768, 12.558], [-2.107, -2.027, 12.562], [-2.102, -5.158, 12.56], [-2.12, -8.273, 12.601], [-4.632, -3.555, 12.609], [-4.662, -0.502, 12.665], [-5.488, -8.242, 13.865], [-5.494, -5.14, 13.864], [-2.947, -6.686, 13.864], [-2.951, -9.773, 13.879], [-5.499, -2.036, 13.884], [-2.938, -3.587, 13.886], [-2.93, -0.492, 13.897], [-6.342, -9.78, 15.196], [-3.792, -8.233, 15.192], [-6.342, -6.688, 15.182], [-3.786, -2.041, 15.202], [-1.236, -0.492, 15.211], [-3.788, -5.14, 15.186], [-1.233, -3.594, 15.198], [-4.628, -9.779, 16.292], [-2.072, -8.232, 16.282], [-4.628, -6.686, 16.28], [-2.071, -2.045, 16.296], [-4.626, -0.491, 16.293], [-2.072, -5.143, 16.283], [-4.626, -3.594, 16.287], [-2.914, -0.489, 18.591], [-2.913, -9.778, 18.589], [-5.47, -8.229, 18.587], [-2.914, -3.593, 18.589], [-5.467, -2.041, 18.59], [-2.915, -6.685, 18.586], [-5.47, -5.139, 18.587], [-4.632, -9.782, 20.888], [-2.077, -8.234, 20.888], [-4.632, -6.686, 20.888], [-2.077, -2.041, 20.888], [-4.632, -0.491, 20.888], [-2.077, -5.138, 20.888], [-4.632, -3.589, 20.889], [-6.347, -9.783, 21.981], [-3.792, -8.235, 21.981], [-6.347, -6.686, 21.982], [-3.792, -2.041, 21.981], [-1.238, -0.492, 21.981], [-3.792, -5.138, 21.982], [-1.237, -3.59, 21.982], [-2.945, -0.491, 23.288], [-2.945, -9.783, 23.288], [-5.5, -8.234, 23.289], [-2.945, -3.588, 23.289], [-5.5, -2.04, 23.289], [-2.945, -6.686, 23.289], [-5.5, -5.137, 23.289], [-4.653, -9.783, 24.597], [-2.098, -8.234, 24.597], [-4.653, -6.686, 24.597], [-2.098, -2.04, 24.597], [-4.653, -0.491, 24.596], [-2.098, -5.137, 24.597], [-4.653, -3.588, 24.597], [-6.37, -9.782, 25.691], [-3.815, -8.234, 25.691], [-6.37, -6.686, 25.691], [-3.815, -2.039, 25.691], [-1.26, -0.49, 25.691], [-3.815, -5.137, 25.691], [-1.26, -3.588, 25.691], [-2.976, -0.489, 27.994], [-2.975, -9.784, 27.995], [-5.531, -8.24, 27.994], [-2.978, -3.587, 27.99], [-5.53, -2.036, 27.991], [-2.977, -6.692, 27.992], [-5.531, -5.141, 27.99], [-6.373, -9.792, 30.3], [-3.817, -8.246, 30.297], [-6.374, -6.7, 30.289], [-3.818, -2.043, 30.291], [-1.261, -0.495, 30.294], [-3.819, -5.147, 30.284], [-1.263, -3.594, 30.281], [-4.655, -9.791, 31.393], [-2.104, -8.247, 31.392], [-4.658, -6.696, 31.381], [-2.098, -2.045, 31.374], [-4.658, -0.497, 31.392], [-2.102, -5.147, 31.366], [-4.658, -3.593, 31.374]]}, "structure_relaxed_in_r2scan": {"lattice_angstrom": [[-5.11, 0.0, 0.0], [-2.555, -10.84, 0.0], [0.485, -3.222, 46.556]], "species": ["Ti", "Ti", "Ti", "Ti", "Ti", "Ti", "Ti", "C", "C", "C", "C", "C", "C", "C", "Ti", "Ti", "Ti", "Ti", "Ti", "Ti", "Ti", "N", "N", "N", "B", "N", "B", "B", "B", "N", "B", "N", "B", "N", "B", "B", "N", "B", "N", "B", "N", "N", "N", "B", "B", "N", "N", "B", "N", "B", "N", "N", "B", "B", "N", "B", "B", "B", "B", "B", "N", "B", "B", "N", "N", "B", "N", "N", "N", "N", "B", "N", "B", "N", "B", "N", "B", "B", "N", "B", "N", "N", "N", "N", "N", "N", "N", "B", "B", "B", "B", "B", "B", "N", "N", "N", "N", "N", "N", "B", "B", "B", "B", "B", "B", "N", "N", "N", "N", "N", "N", "B", "B", "B", "B", "B", "B", "N", "N", "N", "N", "N", "N", "B", "B", "B", "B", "B", "B", "N", "N", "N", "N", "N", "N", "B", "B", "B", "B", "B", "B", "N", "N", "N", "N", "N", "N", "B", "B", "B", "B", "B", "B", "N", "N", "N", "N", "N", "B", "N", "B", "B", "B", "B", "B", "N", "N", "N", "N", "B", "N", "B", "N", "B", "B", "B", "B", "N", "B", "B", "B", "N", "N", "B", "B", "B", "N", "N", "N", "B", "N", "N", "B", "N", "N", "B", "N", "B", "B", "N", "B", "N", "B", "B", "B", "B", "N", "N", "B", "B", "N", "N", "N", "Ti", "Ti", "Ti", "Ti", "Ti", "Ti", "Ti", "C", "C", "C", "C", "C", "C", "C", "Ti", "Ti", "Ti", "Ti", "Ti", "Ti", "Ti", "C", "C", "C", "C", "C", "C", "C", "Ti", "Ti", "Ti", "Ti", "Ti", "Ti", "Ti", "Al", "Al", "Al", "Al", "Al", "Al", "Al", "Ti", "Ti", "Ti", "Ti", "Ti", "Ti", "Ti", "C", "C", "C", "C", "C", "C", "C", "Ti", "Ti", "Ti", "Ti", "Ti", "Ti", "Ti", "C", "C", "C", "C", "C", "C", "C", "Ti", "Ti", "Ti", "Ti", "Ti", "Ti", "Ti", "Al", "Al", "Al", "Al", "Al", "Al", "Al", "Ti", "Ti", "Ti", "Ti", "Ti", "Ti", "Ti", "C", "C", "C", "C", "C", "C", "C"], "cartesian_positions_angstrom": [[-0.874, -1.908, -13.904], [-3.429, -0.356, -13.873], [-3.434, -9.653, -13.876], [-3.428, -3.456, -13.884], [-5.974, -5.001, -13.884], [-5.978, -8.095, -13.864], [-3.435, -6.556, -13.876], [-4.288, -1.89, -12.641], [-6.831, -9.665, -12.61], [-1.708, -6.578, -12.595], [-1.711, -3.466, -12.576], [-1.722, -0.355, -12.574], [-4.287, -4.983, -12.576], [-4.284, -8.094, -12.561], [-2.564, -1.906, -11.503], [-2.544, -5.047, -11.532], [-2.56, -8.143, -11.502], [-5.125, -0.395, -11.473], [-5.114, -3.403, -11.471], [-5.119, -9.622, -11.444], [-5.117, -6.494, -11.402], [-5.119, -8.167, -9.627], [-2.562, -0.92, -9.612], [-5.105, -4.585, -9.618], [-1.23, -1.716, -9.554], [-2.551, -4.551, -9.546], [-3.808, -8.961, -9.494], [-3.872, -1.726, -9.526], [-1.28, -5.364, -9.49], [-5.109, -0.863, -9.476], [-3.822, -5.375, -9.483], [-2.558, -8.134, -9.479], [-6.416, -8.944, -9.466], [-1.271, -2.723, -8.338], [-2.556, -3.597, -8.33], [-5.112, -10.837, -8.33], [-3.843, -2.726, -8.321], [-5.112, -3.608, -8.311], [-3.839, -9.939, -8.297], [-5.112, -7.233, -8.307], [-6.386, -9.94, -8.296], [-6.386, -6.339, -8.297], [-3.838, -6.342, -8.294], [-2.558, -7.214, -8.285], [-2.557, -10.814, -8.28], [-2.554, -0.916, -7.044], [-5.11, -4.52, -7.033], [-1.275, -1.811, -7.032], [-5.114, -8.135, -7.026], [-3.837, -1.809, -7.024], [-2.555, -4.518, -7.03], [-5.113, -0.904, -7.009], [-3.837, -9.036, -7.007], [-1.279, -5.418, -7.01], [-2.56, -8.131, -7.007], [-3.831, -5.419, -7.014], [-6.392, -9.034, -7.009], [-5.109, -3.612, -5.746], [-5.11, -10.845, -5.753], [-2.556, -3.618, -5.749], [-1.278, -2.716, -5.755], [-2.556, -10.846, -5.737], [-5.115, -7.228, -5.746], [-6.387, -9.94, -5.742], [-3.834, -9.942, -5.739], [-2.552, -7.234, -5.737], [-3.832, -2.711, -5.747], [-3.835, -6.329, -5.744], [-6.387, -6.325, -5.744], [-2.555, -4.519, -4.467], [-1.278, -1.809, -4.472], [-2.557, -0.908, -4.473], [-6.385, -9.036, -4.466], [-5.11, -4.517, -4.47], [-3.835, -9.036, -4.465], [-5.11, -0.908, -4.464], [-1.277, -5.421, -4.47], [-3.833, -5.42, -4.469], [-5.11, -8.13, -4.471], [-3.834, -1.809, -4.466], [-2.555, -8.135, -4.461], [-1.278, -2.71, -3.194], [-3.832, -9.936, -3.194], [-3.832, -2.71, -3.194], [-6.387, -9.936, -3.194], [-6.387, -6.323, -3.194], [-3.832, -6.323, -3.194], [0.0, 0.0, -3.194], [-2.555, -7.227, -3.194], [-2.555, 0.0, -3.194], [-5.11, -7.227, -3.194], [-5.11, -3.613, -3.194], [-2.555, -3.613, -3.194], [-5.11, -0.903, -1.916], [-2.555, -8.13, -1.916], [-2.555, -0.903, -1.916], [-5.11, -8.13, -1.916], [-5.11, -4.517, -1.916], [-2.555, -4.517, -1.916], [-6.387, -9.033, -1.916], [-1.278, -5.42, -1.916], [-3.832, -9.033, -1.916], [-3.832, -5.42, -1.916], [-3.832, -1.807, -1.916], [-1.278, -1.807, -1.916], [-6.387, -9.936, -0.639], [-6.387, -6.323, -0.639], [-3.832, -9.936, -0.639], [-3.832, -6.323, -0.639], [-3.832, -2.71, -0.639], [-1.278, -2.71, -0.639], [-5.11, -7.227, -0.639], [-5.11, -3.613, -0.639], [-2.555, -7.227, -0.639], [-2.555, -3.613, -0.639], [-2.555, 0.0, -0.639], [0.0, 0.0, -0.639], [-5.11, -8.13, 0.639], [-5.11, -4.517, 0.639], [-2.555, -8.13, 0.639], [-2.555, -4.517, 0.639], [-2.555, -0.903, 0.639], [-5.11, -0.903, 0.639], [-3.832, -5.42, 0.639], [-3.832, -1.807, 0.639], [-1.278, -5.42, 0.639], [-1.278, -1.807, 0.639], [-3.832, -9.033, 0.639], [-6.387, -9.033, 0.639], [-3.832, -6.323, 1.916], [-3.832, -2.71, 1.916], [-6.387, -6.323, 1.916], [-1.278, -2.71, 1.916], [-3.832, -9.936, 1.916], [-6.387, -9.936, 1.916], [-2.555, -3.613, 1.916], [-2.555, 0.0, 1.916], [-5.11, -3.613, 1.916], [0.0, 0.0, 1.916], [-2.555, -7.227, 1.916], [-5.11, -7.227, 1.916], [-2.555, -4.517, 3.194], [-2.555, -0.903, 3.194], [-5.11, -4.517, 3.194], [-5.11, -0.903, 3.194], [-2.555, -8.13, 3.194], [-5.11, -8.13, 3.194], [-1.278, -1.807, 3.194], [-3.832, -9.033, 3.194], [-3.832, -1.807, 3.194], [-6.387, -9.033, 3.194], [-1.278, -5.42, 3.194], [-3.832, -5.42, 3.194], [-6.387, -9.938, 4.462], [-3.832, -6.32, 4.47], [-3.832, -2.714, 4.464], [-6.388, -6.324, 4.465], [-3.83, -9.935, 4.474], [-2.557, -7.225, 4.468], [-1.278, -2.708, 4.474], [-5.108, -7.224, 4.465], [-2.555, -10.84, 4.469], [-5.107, -10.838, 4.47], [-5.113, -3.61, 4.469], [-2.552, -3.612, 4.471], [-2.552, -8.124, 5.743], [-5.105, -8.122, 5.74], [-2.555, -0.906, 5.745], [-5.11, -0.906, 5.742], [-3.832, -1.811, 5.74], [-2.555, -4.516, 5.751], [-6.382, -9.032, 5.737], [-5.111, -4.516, 5.747], [-1.279, -5.42, 5.747], [-3.83, -9.027, 5.749], [-3.832, -5.412, 5.745], [-1.277, -1.808, 5.755], [-6.384, -9.933, 7.002], [-5.107, -7.221, 7.012], [-2.554, -7.219, 7.012], [-2.548, -10.84, 7.012], [-3.83, -2.708, 7.01], [-6.386, -6.318, 7.027], [-5.109, -10.837, 7.015], [-5.105, -3.614, 7.027], [-2.554, -3.611, 7.029], [-3.828, -9.944, 7.026], [-3.831, -6.316, 7.036], [-1.274, -2.718, 7.04], [-6.383, -9.018, 8.282], [-2.558, -8.144, 8.295], [-5.104, -8.143, 8.292], [-3.834, -1.783, 8.286], [-5.111, -0.906, 8.299], [-5.097, -4.533, 8.321], [-3.827, -5.409, 8.316], [-2.549, -0.908, 8.302], [-1.271, -5.402, 8.33], [-3.832, -9.042, 8.313], [-2.556, -4.525, 8.337], [-1.272, -1.803, 8.332], [-6.378, -9.926, 9.478], [-5.118, -7.183, 9.487], [-2.54, -7.162, 9.474], [-5.071, -3.542, 9.536], [-7.627, -10.747, 9.475], [-3.834, -2.669, 9.493], [-6.384, -6.356, 9.537], [-5.135, -10.76, 9.504], [-2.591, -3.511, 9.557], [-1.263, -2.719, 9.607], [-3.828, -6.399, 9.642], [-3.817, -9.964, 9.632], [-3.818, -8.182, 11.417], [-3.82, -5.09, 11.466], [-3.805, -2.049, 11.468], [-1.257, -0.467, 11.464], [-6.373, -9.826, 11.501], [-6.382, -6.73, 11.536], [-1.262, -3.602, 11.513], [-4.646, -6.668, 12.587], [-4.651, -9.776, 12.571], [-2.1, -2.037, 12.58], [-2.11, -5.155, 12.588], [-2.112, -8.26, 12.604], [-4.637, -3.566, 12.628], [-4.654, -0.497, 12.628], [-5.497, -8.238, 13.883], [-5.501, -5.138, 13.892], [-2.955, -6.681, 13.887], [-2.952, -9.777, 13.874], [-5.501, -2.04, 13.88], [-2.948, -3.588, 13.907], [-2.942, -0.494, 13.889], [-6.35, -9.782, 15.194], [-3.803, -8.234, 15.187], [-6.352, -6.69, 15.19], [-3.792, -2.037, 15.197], [-1.247, -0.49, 15.2], [-3.796, -5.134, 15.193], [-1.244, -3.589, 15.199], [-4.637, -9.781, 16.281], [-2.082, -8.233, 16.282], [-4.639, -6.685, 16.284], [-2.08, -2.041, 16.288], [-4.637, -0.491, 16.285], [-2.081, -5.14, 16.287], [-4.636, -3.589, 16.295], [-2.889, -0.49, 18.59], [-2.888, -9.778, 18.589], [-5.446, -8.228, 18.589], [-2.888, -3.592, 18.594], [-5.439, -2.04, 18.593], [-2.891, -6.685, 18.591], [-5.444, -5.137, 18.593], [-4.634, -9.778, 20.894], [-2.079, -8.229, 20.894], [-4.635, -6.68, 20.895], [-2.08, -2.035, 20.895], [-4.635, -0.487, 20.894], [-2.08, -5.133, 20.896], [-4.635, -3.585, 20.895], [-6.349, -9.776, 21.985], [-3.794, -8.228, 21.986], [-6.348, -6.68, 21.987], [-3.794, -2.034, 21.986], [-1.239, -0.485, 21.986], [-3.794, -5.131, 21.988], [-1.239, -3.582, 21.987], [-2.943, -0.484, 23.286], [-2.943, -9.776, 23.286], [-5.498, -8.227, 23.286], [-2.944, -3.581, 23.287], [-5.499, -2.033, 23.287], [-2.944, -6.679, 23.287], [-5.499, -5.13, 23.287], [-4.648, -9.775, 24.586], [-2.093, -8.227, 24.586], [-4.648, -6.678, 24.586], [-2.094, -2.032, 24.588], [-4.649, -0.483, 24.587], [-2.094, -5.129, 24.588], [-4.648, -3.58, 24.588], [-6.362, -9.772, 25.678], [-3.808, -8.225, 25.677], [-6.362, -6.677, 25.677], [-3.808, -2.03, 25.679], [-1.253, -0.482, 25.678], [-3.808, -5.128, 25.679], [-1.253, -3.578, 25.679], [-3.0, -0.479, 27.981], [-2.998, -9.768, 27.979], [-5.551, -8.227, 27.979], [-3.003, -3.578, 27.978], [-5.554, -2.026, 27.98], [-3.001, -6.682, 27.976], [-5.558, -5.132, 27.977], [-6.363, -9.775, 30.282], [-3.804, -8.226, 30.281], [-6.363, -6.682, 30.276], [-3.807, -2.03, 30.283], [-1.253, -0.48, 30.284], [-3.808, -5.131, 30.268], [-1.254, -3.579, 30.276], [-4.642, -9.775, 31.38], [-2.094, -8.232, 31.375], [-4.65, -6.675, 31.37], [-2.088, -2.031, 31.367], [-4.65, -0.484, 31.374], [-2.089, -5.13, 31.361], [-4.652, -3.578, 31.366]]}}], "notes_on_the_results": {"notes": ["the search could add or remove atoms at the chemical potentials given, as if from a reservoir, and the interface energy includes what that gained; had the two crystals been their only source, with pure elements left over, the same cells would give 2.87 J/m², or less if those elements reacted in turn"]}, "run_times": ["structure search with the learned potential PET-MAD, 2 runs (183 to 311 atoms): 1,253 to 1,699 s each on 16 vCPUs (AMD EPYC).", "r²SCAN relaxation in our DFT code (311 atoms): 1,046 s on 16 vCPUs (Intel Xeon).", "r²SCAN single point in our DFT code (311 atoms): 1,249 s on 60 vCPUs (Intel Xeon)."]}